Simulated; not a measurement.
{"formula": "Na6Br5Cl", "space_group": "C2/m", "property": "refractive index and optical absorption", "method": {"name": "r²SCAN+rVV10 by independent particles, moved to HSE06's gap, without excitons, local fields, phonons or spin–orbit coupling", "program": "dft", "known_error": "In our tests on 54 crystals with direct gaps over 1.2 eV, it missed the refractive index measured below the gap by 3% on average, while Abbe numbers were about a quarter too high, and absorption near the edge was often only half the measured."}, "notes": ["The onsets rest on HSE06's gap, which is too narrow in such halides, and leave out excitons, which lower a real edge and so take back part of that error. In our tests on five, that gap lay from 1.5 eV under the measured edge of absorption to 0.3 above it.", "The remaining notes are on the crystal's structure and ground state.", "The gap of a halide in r²SCAN+rVV10 is typically 25 to 35% too narrow, by our tests."], "caution": "Some of these results are doubtful; see the notes after them.", "structure": {"cell": {"a": 7.16, "b": 12.399, "c": 7.158, "beta": 109.49}, "sites": [["Na", "4i", 0.2578, 0, 0.7448], ["Na", "8j", 0.2438, 0.338, 0.7455], ["Br", "2a", 0, 0, 0], ["Br", "4g", 0, 0.3324, 0], ["Br", "4h", 0, 0.1667, 0.5], ["Cl", "2d", 0, 0.5, 0.5]], "relaxed_in": "r²SCAN+rVV10", "starting_structure": "a calculated one from the Alexandria database"}, "values": {"refractive_index_at_long_wavelengths": 1.68, "electronic_permittivity": 2.81, "refractive_index_at_589_nm": 1.7, "birefringence_at_long_wavelengths": 0.0, "birefringence_at_589_nm": 0.0, "abbe_number": 38, "onset_of_direct_absorption_at_1_per_μm_eV": 5.59, "onset_above_band_gap_eV": 0.02, "onset_of_direct_absorption_at_10_per_μm_eV": 6.38, "direct_absorption_at_589_nm_per_μm": 0, "efficiency_of_an_ideal_solar_cell_0.5_μm_thick_by_direct_absorption_percent": 0.0}, "ground_state": {"method": "r²SCAN+rVV10", "program": "dft", "energy_above_hull_meV_per_atom": 4, "magnetic_order": "none"}, "notes_on_the_results": {"notes": ["Every transition is moved up by 0.52 eV, which makes the least direct gap 5.56 eV, as in HSE06. That is also its band gap.", "The transition across r²SCAN+rVV10's least direct gap, at Γ, is allowed: its Kane energy 2|p|²/m is 9.08 eV, as a mean over polarisations. That is summed over the 3 transitions within about 0.03 eV of the lowest.", "The polarisations' onsets lie close together: their spread, from where one reaches 1 per μm to where all do, is 0.02 eV.", "Up to 13 eV, the mean ε₂, smoothed by 0.1 eV, has peaks of 6.1 at 9.0 eV and 4.9 at 11.5 eV.", "Spin–orbit coupling, which is left out, narrows the least direct gap by 0.17 eV, and may move the onsets by as much."]}, "run_times": {"this_property": ["HSE06 single point with band energies (12 atoms, 3×3×3 k-mesh, bands at 5 k-points): 33 s on 16 vCPUs (Intel Xeon).", "r²SCAN+rVV10 single point with independent-particle optics (12 atoms, 4×4×4 k-mesh, 103 bands, k·p interpolation between the k-points): 1.9 min on 4 vCPUs (Intel Xeon).", "r²SCAN+rVV10 single point with independent-particle optics (12 atoms, 4×4×4 k-mesh, 1 k-point for the optics, 32 empty bands): 38 s on 4 vCPUs (Intel Xeon).", "Together these used 19 vCPU-minutes."]}}